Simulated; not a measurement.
{"formula": "NaLiWS4", "space_group": "Cmcm", "property": "Bader charges", "method": {"name": "r²SCAN+rVV10, with Bader's analysis of the density", "program": "our DFT code", "known_error": "In our tests on over 100 crystals, our DFT code's and VASP's mean charges of an element differed by 0.01 e in the median, and by about 0.3 e at most, in perchlorates, where our DFT code's match a calculation with all the electrons."}, "notes": ["Sites are numbered by element in the order of the structure's list, and are given only where an element's atoms differ by 0.05 e or more.", "A Bader charge is not an oxidation state: in a salt it's usually smaller, and in an alloy it also counts how the atoms share the space.", "Our own script averages the atoms' charges, and gives any maximum of the density on a bond between two like atoms of a non-metal or metalloid to those atoms.", "The values leave out spin–orbit coupling.", "The remaining notes are on the crystal's structure and ground state.", "The gap in r²SCAN+rVV10 is typically 20 to 30% too narrow, by our tests."], "values": {"mean_charges_e": {"Na": 0.87, "Li": 0.89, "W": 1.87, "S": -0.91}, "charges_of_unlike_sites_e": {"S1": -0.86, "S2": -0.95}, "mean_basin_volumes_Å3": {"Na": 9.2, "Li": 4.0, "W": 15.3, "S": 34.8}}, "structure": {"cell": {"a": 7.538, "b": 11.241, "c": 7.917}, "sites": [["Na", "4a", 0, 0, 0], ["Li", "4c", 0, 0.3635, 0.25], ["W", "4c", 0, 0.6357, 0.25], ["S", "8f", 0, 0.2533, 0.5243], ["S", "8g", 0.2331, 0.517, 0.25]], "relaxed_in": "r²SCAN+rVV10", "starting_structure": "a calculated one from the Alexandria database"}, "ground_state": {"method": "r²SCAN+rVV10", "program": "our DFT code", "energy_above_hull_meV_per_atom": 61, "magnetic_order": "none"}, "run_times": {"this_property": ["Our DFT code, r²SCAN+rVV10 single point with Bader charges (14 atoms, 128 k-points): 47 s on 4 vCPUs (Intel Xeon)."]}}